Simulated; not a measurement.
{"formula": "Ni3Ga2S2", "space_group": "R-3m", "property": "magnetic moments under pressure", "method": {"name": "r²SCAN, from cells of slightly less and more volume with the shape and atoms relaxed, at 0 K", "program": "dft", "known_error": "In our tests of r²SCAN on three strongly magnetic metals, the net moment's fall with pressure was within 12% of the measured one in two of them, but three times too small in YFe₂, and in 29 crystals whose d ln m/d ln V was 1 or more, another meta-GGA found no magnetic order in half, and typically differed by a factor of two in the rest."}, "caution": "The crystal's structure or ground state is in some doubt; see the notes after the results.", "values": {"log_moment_slope_with_log_volume": 6.19, "hydrostatic_bulk_modulus_GPa": 93.3}, "structure": {"cell": {"a": 5.171, "c": 12.829}, "sites": [["Ni", "9d", 0.5, 0, 0.5], ["Ga", "3a", 0, 0, 0], ["Ga", "3b", 0, 0, 0.5], ["S", "6c", 0, 0, 0.2858]], "relaxed_in": "r²SCAN", "starting_structure": "a calculated one from the Alexandria database"}, "ground_state": {"method": "r²SCAN", "program": "dft", "energy_above_hull_meV_per_atom": 106, "magnetic_order": "ferromagnetic", "kind_of_order_is_decided_in_this_method": false}, "notes_on_the_results": {"notes": ["With 2% less and more volume (steps of 0.02 in ln V), and the shape and atoms relaxed, in the same magnetic order, the pressure changes by +1.98 and −1.75 GPa, which is a bulk modulus of 93.3 GPa. Each 1% of volume changes a by 0.34% and c by 0.32%.", "The integral of the spin density's size, which is 0.08 μB per atom, changes by −10.44% when squeezed and by +14.32% when stretched, so d ln m/d ln V is 6.19. The net moment changes by −0.040 and +0.058 μB per formula unit.", "The remaining notes are on the crystal's structure and ground state.", "The magnetic order is undecided, since the lowest states are too close to rank with confidence. DFT often gives a metal weak moments that the real one lacks, so this one's may not be real."]}, "run_times": {"this_property": ["r²SCAN relaxation in a fixed cell, 5 runs (7 atoms, 1,024 k-points, spin-polarised): from 8 s (1 step) to 23 s (3 steps) on 16 vCPUs, summing to 72 s."]}}